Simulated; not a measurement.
{"property": "core-level binding energies and their shifts (XPS)", "surface": "bare α-Al₂O₃(0001)", "species": "C4F8 (octafluorocyclobutane), adsorbed whole. 1 of its F is bonded to 1 Al of the surface.", "structure_from": "r²SCAN+rVV10 in our DFT code relaxed it, after a search with a learned potential. It's the lowest structure found in which the adsorbate stays whole, and its reactions, which may lead lower, weren't searched for. In that functional it lies at -0.68 eV from the clean slab and the free adsorbate.", "series": ["Core levels after adsorption of the fluorocarbons on bare α-Al₂O₃(0001), changing the carbon frame", "Core levels after adsorption of C4F8 on bare oxides, changing the oxide", "Core levels after adsorption of C4F8 on α-Al₂O₃(0001), changing how the surface is ended"], "slab": "The slab was cut from the bulk crystal, with 4 Al–O₃–Al layers, of which the lowest is held. Its back is bare and relaxed. Here its cell has 56 Al, 84 O, 8 F and 4 C in all, on 1.37 nm², which makes 0.73 of the added species per nm².", "definition": "A binding energy is the energy that takes one electron out of that atom's core shell, with the other electrons relaxed and the nuclei held, as in the main line of an X-ray photoelectron spectrum (XPS). It counts from the clean face's vacuum level, with the substrate's own lines held where they are on the clean face, as spectra are aligned in practice. A measured spectrum counts from the sample's Fermi level, and so lies several eV lower, so it's the distances between the lines here, the substrate's included, that compare with one. A shift is this line less the other, so that a positive one is a higher binding energy. Its initial-state part is the change in the depth of the shell's Kohn–Sham level without a hole, and its final-state part is the rest, which is negative where the hole is better screened. Satellites, multiplets and vibrations are left out.", "method": "Plane-wave PAW DFT in VASP 6.6.1, in r²SCAN, HSE06 and PBEsol, all on that one structure, with a cutoff of 450 eV, real-space projectors, Gaussian smearing of 0.05 eV, the Γ point, and the Coulomb kernel cut off across the vacuum. The PAW files are Al_GW, O, F and C. Each energy is the difference of two self-consistent total energies, with and without the hole (ΔSCF). The hole is spherical and has no spin, and the rest of the core is frozen. The runs have no spin. The electron leaves the slab. Our own classical correction turns the thin slab, with a hole in every cell, into a thick solid with one hole. It treats the hole as a charge in a layered dielectric (after Komsa and Pasquarello, Phys. Rev. Lett. 110, 095505, 2013), whose permittivity is the slab's own answer to a field in r²SCAN. With a hole the bands' fillings are held, with few or no empty bands, so VASP's warnings of too few bands and of their order are expected. The energy is minimised until a step gains under 3 meV, or for at most 16 steps (twice, if those still gain over 30), in PBEsol from the ground state's orbitals, and then in each other functional from the last one's. That aims at the state which grows out of the ground state, though where the hole pulls an empty level down, electrons can drift into it. Charges are Bader's, from critic2, and count the hole's own. They're only a rough guide to a shift, since a hole makes its atom's basin swell, and the border between two atoms of one element moves easily. So a species' gain of Bader electrons overstates what the hole draws from the slab, most of all where its atom is bonded to the surface. A bond here is a distance within about 0.4 Å of the sum of two covalent radii.", "scale": "The calculation gives only differences, so each functional is made to match one measured line of each element, which no shift depends on: F 1s at 694.31 eV in HF gas (as given by Beach, 1985); C 1s at 290.84 eV in CH4 gas (as given by Wang and Chong, 2025); Al 2p3/2 at 72.7 eV from the Fermi level in aluminium (as given by Preobrajenski et al., 2021), with HSE06 made to match r²SCAN on AlCl3 gas instead; O 1s at 539.9 eV in H2O gas (as given by Ozaki et al., 2016). ", "known_errors": "Our lab check was on OH, water and small molecules on oxides, half of them on TiO₂. r²SCAN missed 14 measured shifts between two lines of one element in one sample by 0.30 eV on average, or 11% of their mean size (HSE06 by 0.31 eV and PBEsol by 0.29 eV), and by 1.1 at most, and had the right sign in 14 of the 14 of 0.2 eV or more. It missed 4 distances between lines of unlike elements by 0.34 eV on average, or 0.16% (HSE06 by 0.26 eV and PBEsol by 0.53 eV), and by 0.5 at most. That met our own marks. It had no case like this one, with such a species on this sort of substrate, so these values' errors may be larger. The scale of Al is set in a metallic crystal, and carries over to other materials less well. On such scales r²SCAN's binding energies of gases were off from measurements by -0.1 to +0.1 eV for Sn, -1.2 to -0.3 eV for Ti, -1.1 to -0.3 eV for Cr, +0.3 to +0.4 eV for Fe and +0.2 to +0.9 eV for Co (at most 0.3%), and no other element was tested. A distance between such a line and another element's has that error too, and shifts between like compounds should be surer. On the molecules by which we chose the PAW files, r²SCAN's shifts differed on average from those of all-electron PySCF, whose whole core relaxes, by 0.03 eV for F (3%; 8 molecules; 0.01 eV in the final-state part alone), 0.05 eV for C (1%; 10 molecules; 0.03 eV in the final-state part alone), 0.15 eV for Al (6%; 6 molecules; 0.09 eV in the final-state part alone) and 0.03 eV for O (2%; 8 molecules; 0.05 eV in the final-state part alone). In tests on a few insulators and semiconductors, a line moved by 0.03 eV on average and 0.16 at most with the holes twice as far apart, at the same coverage (21 holes, in PBEsol); by 0.03 eV on average and 0.10 at most with a thicker slab (9 holes, in PBEsol); by 0.01 eV on average and 0.08 at most with a finer k-mesh (15 holes, in PBEsol); by 0.03 eV on average and 0.13 at most with a cutoff of 600 eV and exact projectors (9 holes, in r²SCAN). Between our thin slabs of one compound, the distance of the substrate's own lines from each other varies by up to about 0.4 eV (0.7 in SrTiO₃). No shift of a surface species from a free molecule was checked against measurements, and such a one also has the error of the face's vacuum level. The lines are for this coverage, and include the field of the species in the other cells. In three PBEsol tests outside metals, a quarter of the coverage moved a line by 0.14 to 0.37 eV, or 14 to 27% of the species' change to the vacuum level. A line also depends on its structure: bonds 0.02 Å shorter moved one molecule's Hf 4f by 0.22 eV.", "substrate": {"about": "Its own lines are of a hole on one atom near the clean slab's middle, which is only 3 Å under its outermost atoms, moved by their initial-state shifts to the mean of that element's atoms there.", "binding_energy_eV": {"Al 2p3/2": {"r²SCAN": 78.69, "HSE06": 78.57, "PBEsol": 78.47}, "O 1s": {"r²SCAN": 535.34, "HSE06": 535.24, "PBEsol": 535.46}}, "electronic_permittivity_in_the_slab's_middle_in_r²SCAN": 3.2, "change_of_the_vacuum_level_from_the_clean_face's_in_r²SCAN_eV": -0.41}, "lines": [{"line": "F 1s", "atom": "F1", "which_is": "F in C4F8, bonded to C, and to Al of the surface", "atoms_like_it_with_itself": 1, "bond_lengths_ang": {"C": [1.38], "surface Al": [2.06]}, "height_over_the_clean_face's_outermost_heavy_atom_ang": 2.2, "doubt": "Its energy was slow to settle, probably as electrons drifted into a level that the hole pulls down. So every functional's value may include some or all of that transfer, and a measured line may be split, or lie higher. ", "binding_energy_eV": {"r²SCAN": 694.94, "HSE06": 694.97, "PBEsol": 694.8}, "shifts": [{"from": "free C4F8's F bonded to C", "eV": {"r²SCAN": 0.22, "HSE06": 0.21, "PBEsol": 0.12}, "initial-state_part_in_r²SCAN_eV": 1.57, "final-state_part_in_r²SCAN_eV": -1.35}], "in_r²SCAN": {"bader_charge_without_and_with_the_hole_e": [-0.69, 0.01], "species'_gain_of_bader_electrons_with_the_hole": 0.11, "correction_for_the_hole's_images_already_included_eV": 2.58}}, {"line": "C 1s", "atom": "C2", "which_is": "C in C4F8, bonded to 2 F and 2 C", "atoms_like_it_with_itself": 4, "bond_lengths_ang": {"F": [1.33, 1.34], "C": [1.57, 1.57]}, "height_over_the_clean_face's_outermost_heavy_atom_ang": 4.5, "rerun": "So r²SCAN and HSE06 were run again from r²SCAN's own ground state, which stops sooner, with less of that transfer, and those are the values here. Where a transfer is real, the first value may be the better one. PBEsol's correction for the images takes the new dipole too. At first r²SCAN gave 296.88 eV.", "doubt": "Its energy was slow to settle, probably as electrons drifted into a level that the hole pulls down. So every functional's value may include some or all of that transfer, and a measured line may be split, or lie higher. ", "binding_energy_eV": {"r²SCAN": 297.04, "HSE06": 297.3, "PBEsol": 296.83}, "shifts": [{"from": "free C4F8's C bonded to 2 F and 2 C", "eV": {"r²SCAN": -0.05, "HSE06": -0.04, "PBEsol": -0.15}, "initial-state_part_in_r²SCAN_eV": 0.71, "final-state_part_in_r²SCAN_eV": -0.76}], "in_r²SCAN": {"bader_charge_without_and_with_the_hole_e": [1.32, 0.42], "species'_gain_of_bader_electrons_with_the_hole": 0.09, "range_of_the_like_atoms'_initial-state_shifts_from_this_one_eV": [-0.11, 0.27], "correction_for_the_hole's_images_already_included_eV": 2.8}}, {"line": "F 1s", "atom": "F3", "which_is": "F in C4F8, bonded to C", "atoms_like_it_with_itself": 7, "bond_lengths_ang": {"C": [1.34]}, "height_over_the_clean_face's_outermost_heavy_atom_ang": 4.7, "rerun": "So r²SCAN and HSE06 were run again from r²SCAN's own ground state, which stops sooner, with less of that transfer, and those are the values here. Where a transfer is real, the first value may be the better one. PBEsol's correction for the images takes the new dipole too. At first r²SCAN gave 694.54 eV.", "doubt": "Its energy was slow to settle, probably as electrons drifted into a level that the hole pulls down. So every functional's value may include some or all of that transfer, and a measured line may be split, or lie higher. ", "binding_energy_eV": {"r²SCAN": 694.67, "HSE06": 694.72, "PBEsol": 694.56}, "shifts": [{"from": "free C4F8's F bonded to C", "eV": {"r²SCAN": -0.05, "HSE06": -0.04, "PBEsol": -0.13}, "initial-state_part_in_r²SCAN_eV": 0.64, "final-state_part_in_r²SCAN_eV": -0.69}], "in_r²SCAN": {"bader_charge_without_and_with_the_hole_e": [-0.64, 0.08], "species'_gain_of_bader_electrons_with_the_hole": 0.08, "range_of_the_like_atoms'_initial-state_shifts_from_this_one_eV": [-0.09, 0.27], "correction_for_the_hole's_images_already_included_eV": 2.85}}, {"line": "Al 2p3/2", "atom": "Al4", "which_is": "surface Al bonded to 3 O, and to F of the species", "atoms_like_it_with_itself": 1, "bond_lengths_ang": {"O": [1.69, 1.7, 1.7], "species F": [2.06]}, "height_over_the_clean_face's_outermost_heavy_atom_ang": 0.2, "binding_energy_eV": {"r²SCAN": 79.07, "HSE06": 79.04, "PBEsol": 78.93}, "shifts": [{"from": "the substrate's own line", "eV": {"r²SCAN": 0.38, "HSE06": 0.47, "PBEsol": 0.46}, "initial-state_part_in_r²SCAN_eV": -0.06, "final-state_part_in_r²SCAN_eV": 0.44}], "in_r²SCAN": {"bader_charge_without_and_with_the_hole_e": [2.47, 2.95], "correction_for_the_hole's_images_already_included_eV": 2.25}}], "agreement_of_the_functionals": {"shifts_whose_sign_they_agree_on": 2, "shifts_whose_sign_they_disagree_on": 0, "other_shifts_within_0.1_eV_of_zero_in_one_or_more": 2, "their_mean_span": "0.09 eV, or 54% of the shifts' mean size"}, "clean_face's_top_atoms'_binding_energies_in_r²SCAN_eV": ["Al bonded to 3 O, 0.0 Å deep: 79.04", "Al bonded to 6 O, 1.0 Å deep: 78.19", "Al bonded to 6 O, 1.3 Å deep: 78.65"], "structure": {"about": "In Å, with z along the outward normal. The atoms with lines are numbered, and the rest of the species and the slab's nearest atoms follow.", "cell_ang": [[12.576, 0.0, 0.0], [-6.288, 10.891, 0.0], [0.0, 0.0, 22.0]], "atoms": ["F1 0.00 0.00 0.00", "C2 0.92 -0.04 2.27", "F3 -0.27 -0.58 2.54", "Al4 -0.17 0.14 -2.05", "F 1.81 1.21 0.40", "C 1.17 0.10 0.73", "F 1.10 1.07 2.98", "C 2.08 -1.09 2.34", "F 1.80 -2.23 2.98", "F 3.21 -0.56 2.81", "C 2.08 -1.18 0.77", "F 3.30 -1.04 0.22", "F 1.47 -2.27 0.32", "O -1.46 -0.91 -2.36", "O 1.41 -0.44 -2.34", "O -0.44 1.79 -2.35", "Al 4.31 -1.40 -2.18", "O 0.45 -2.85 -2.35", "O 2.13 2.19 -2.35", "O -1.69 0.78 -4.50", "O 0.05 -1.47 -4.50", "O 1.13 1.15 -4.50", "O 3.02 -2.47 -2.36", "Al -1.07 -2.43 -3.22", "Al -1.96 2.21 -3.21", "Al 2.52 0.67 -3.22", "O 4.04 0.26 -2.36", "Al 1.62 -1.92 -3.50", "Al 0.73 2.73 -3.50", "Al -2.86 -0.36 -3.50", "O -3.08 1.12 -2.34", "Al -0.17 0.15 -5.38", "Al 0.73 -4.52 -2.25"]}, "run_times": ["the ground state of a slab in VASP, in PBEsol and then r²SCAN and then HSE06, with its answer to a field (152 atoms): 1,976 s on 16 vCPUs (Intel Xeon).", "a core hole of a slab in VASP, in PBEsol and then r²SCAN and then HSE06, 4 runs (152 atoms): 1,155 to 2,547 s each on 16 vCPUs (AMD EPYC).", "a core hole of a slab in VASP, in r²SCAN and then HSE06, 2 runs (152 atoms): 1,189 to 2,204 s each on 16 vCPUs (AMD EPYC)."]}